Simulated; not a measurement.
{"formula": "Rb2NpI4Cl2", "space_group": "C2/m", "property": "relaxed structure and formation energy", "method": {"name": "r²SCAN+U (U = 1 eV on Np)", "program": "dft", "known_error": "On 18 oxides and halides of Np and Pu in our tests, each left out of the fit of its elements' energies, it missed measured formation enthalpies by 0.04 eV per atom on average, but, partly against estimated enthalpies, it put some halides 0.05 to 0.27 too low."}, "notes": ["A learned potential took the relaxation's first steps, and DFT finished it. No distortion of lower symmetry was looked for, except any that an order of spins or orbitals brings, so the crystal may be unstable against one.", "The values with spin–orbit coupling rest on a further run, with no atom moved and the spins started along c. All the others leave it out.", "The hull is built from a list of measured and predicted phases of these elements, in the same method. Most of those were relaxed by a learned potential and then loosely by DFT, which in a few left the potential's cell as it was.", "The energies of the metals with a U, and of O₂, F₂ and Cl₂, each have a shift that is fitted to measured formation enthalpies.", "In our tests on halides, partly against estimated enthalpies, the method favoured trivalent Np too much, by up to 0.25 eV per atom, which bears on the energy above the hull.", "The formation energy is relative to bcc Rb, Np's fitted energy, solid I₂ and Cl₂'s fitted energy.", "Our list of phases has no other structure of this formula, so none was compared.", "The moments on neptunium are the spins alone, without the orbital moment, which opposes the spin and is usually as large or larger. The real moments on neptunium, and their order, may be quite different, or they may vanish.", "Neptunium has no stable isotope, so this crystal is radioactive.", "Its gap is called direct or indirect in the zone of the magnetic cell, which is twice as large as the crystal's primitive cell and folds its bands.", "The formation energy isn't corrected for spin–orbit coupling.", "In our tests on NpO₂ and PuO₂, the gap in r²SCAN+U was 0.9 to 1.4 eV too narrow (against the measured gaps in McCleskey et al., J. Appl. Phys. 113, 013515, 2013).", "r²SCAN+U can choose the wrong magnetic order, or give one to a crystal that really has none."], "caution": "Some of these results are doubtful; see the notes after them.", "values": {"formation_energy_eV_per_atom": -1.691, "energy_above_hull_meV_per_atom": 42, "band_gap_eV": 1.47, "gap_is_direct": false, "least_direct_gap_eV": 1.51, "density_g_per_cm3": 4.43, "volume_Å3_per_atom": 41.05, "magnetic_order": "antiferromagnetic", "kind_of_order_is_decided_in_this_method": true, "net_moment_μB_per_formula_unit": 0.0, "band_gap_with_spin_orbit_eV": 1.39, "dimensions_of_bonding": 3, "is_polar": false, "nearest_neighbours_Å": {"Np–Cl": 2.58, "Np–I": 3.02, "Rb–Cl": 3.41}, "neighbours": {"Rb": "1 Cl at 3.41 Å and 8 I at 3.88 to 4.10 Å [2 more Cl at 4.22 Å]", "Np": "2 Cl at 2.58 Å (180° apart) and 4 I at 3.02 Å [NpCl₂I₄ octahedron]", "I": "1 Np at 3.02 Å and 4 Rb at 3.88 to 4.10 Å", "Cl": "1 Np at 2.58 Å and 1 Rb at 3.41 Å"}, "lowest_mixture_of_other_formulas": [{"formula": "NpCl3", "space_group": "P6_3/m", "share_of_atoms": 0.296, "formation_energy_eV_per_atom": -2.461, "structure_is_from": "the Materials Project"}, {"formula": "Rb2NpI5", "space_group": "Pnma", "share_of_atoms": 0.296, "formation_energy_eV_per_atom": -1.625, "structure_is_from": "Alexandria"}, {"formula": "RbI3", "space_group": "Pnma", "share_of_atoms": 0.222, "formation_energy_eV_per_atom": -0.909, "structure_is_from": "the Materials Project"}, {"formula": "RbI", "space_group": "Fm-3m", "share_of_atoms": 0.185, "formation_energy_eV_per_atom": -1.728, "structure_is_from": "the Materials Project"}], "energy_above_that_mixture_meV_per_atom": 42}, "structure": {"cell": {"a": 13.315, "b": 8.427, "c": 6.672, "beta": 99.29}, "sites": [["Rb", "4i", 0.3391, 0, 0.709], ["Np", "2a", 0, 0, 0], ["I", "8j", 0.1034, 0.2565, 0.7917], ["Cl", "4i", 0.1514, 0, 0.2946]], "relaxed_in": "r²SCAN+U (U = 1 eV on Np)", "before_relaxation": {"source": "a calculated one from the Alexandria database", "space_group": "C2/m", "cell": {"a": 13.53, "b": 8.51, "c": 6.913, "beta": 101.49}, "sites": [["Rb", "4i", 0.333, 0, 0.7226], ["Np", "2a", 0, 0, 0], ["I", "8j", 0.0976, 0.2543, 0.7969], ["Cl", "4i", 0.1542, 0, 0.2893]]}}, "notes_on_the_results": {"notes": ["Occupations of the f shells' natural orbitals, out of 1 for each spin, with U = 1 eV on Np: Np, majority 1.00 × 3, 0.18, 0.17 × 2, 0.00 and minority 0.10, 0.09 × 2, 0.03 × 2, 0.02, 0.00. These 5f orbitals are found without spin–orbit coupling, which would mix them, so the real states are combinations of them.", "The electrons with a U may settle in several states, and this is the lowest that a search found in this cell."]}, "run_times": {"relaxation_and_ground_state": ["The learned potential PET-OMat, first guess at the structure, which DFT may not use (9 atoms): 7 s on 4 vCPUs (AMD EPYC).", "r²SCAN+U single point, 10 runs: from 39 s (9 atoms, 30 k-points, light settings) to 92 s (9 atoms, 30 k-points, spin-polarised) on 4 vCPUs (Intel Xeon), summing to 10 min.", "r²SCAN+U single point, 4 runs (18 atoms, spin-polarised, light settings): from 20 s (12 k-points) to 30 s (24 k-points) on 16 vCPUs (Intel Xeon), summing to 98 s.", "r²SCAN+U search for the lowest filling of the orbitals, 2 runs (spin-polarised, light settings): 62 s (18 atoms, 4 k-points) and 2.0 min (9 atoms, 9 k-points) on 4 vCPUs (Intel Xeon).", "r²SCAN+U relaxation, 5 runs (spin-polarised): from 90 s (9 atoms, 120 k-points, 2 steps) to 6.0 min (9 atoms, 30 k-points, 13 steps) on 16 vCPUs (Intel Xeon), summing to 19 min.", "r²SCAN+U single point with band energies, 4 runs (18 atoms, spin-polarised): from 66 s (12 k-points, bands at 13 k-points) to 3.9 min (72 k-points, bands at 45 k-points) on 16 vCPUs, summing to 8.8 min.", "r²SCAN+U+SOC single point with band energies (18 atoms, 12 k-points, bands at 13 k-points): 13 min on 16 vCPUs (Intel Xeon).", "Together these used 12 vCPU-hours."]}}